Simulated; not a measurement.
{"formula": "MnOF", "space_group": "C2/m", "property": "dielectric response", "method": {"name": "r²SCAN+U (U = 1.7 eV on Mn) finite displacements for the vibrations and the Born charges, by forces and Berry phases, and HSE06 perturbation theory for the electronic permittivity, at 0 K, in its magnetic order and averaged over that order's domains", "program": "dft", "known_error": "In our tests of this method on magnetic insulators in which HSE06 gave a value, most of them with a U, the electronic permittivity was typically 5% from the measured one (12 crystals, whose mean errors reached 10%), and the static one typically 7% (15, many measured at room temperature, whose mean errors reached 21%)."}, "notes": ["Perturbation theory here doesn't take r²SCAN with spin, so the electronic permittivity is HSE06's, on the same structure.", "The indices and the reflectance, at normal incidence, hold well below the gap and above the vibrations, and the polarisability is by Clausius and Mossotti's relation. A single permittivity is a mean over directions, and the single index and the reflectance follow from the mean electronic permittivity. The principal indices are listed lowest first, and the birefringence is their spread.", "Tensors have x along a and y in the plane of a and b, and a Born tensor is that of the atom at its site's listed position, with a row for each direction of the field. An element's sites are numbered in the structure's order.", "The listed frequencies are harmonic, at Γ and transverse, with each degenerate set given once. Stability away from Γ wasn't calculated.", "The remaining notes are on the crystal's structure and ground state.", "In our tests on oxides, the gap in r²SCAN with a U missed measured ones by 0.5 eV on average, and was about as often too wide as too narrow.", "r²SCAN+U can choose the wrong magnetic order, or give one to a crystal that really has none.", "With a U, an order of the d orbitals can distort a crystal far more than it really does."], "caution": "The crystal's structure or ground state is in some doubt; see the notes after the results.", "values": {"static_permittivity": 9.66, "electronic_permittivity": 4.09, "ionic_permittivity": 5.57, "refractive_index": 2.02, "principal_refractive_indices": [1.683, 2.056, 2.284], "birefringence": 0.601, "reflectance_below_the_gap": 0.115, "electronic_polarisability_Å3_per_formula_unit": 4.05, "static_permittivity_tensor": [[9.33, 0, -0.33], [0, 10.5, 0], [-0.33, 0, 9.17]], "electronic_permittivity_tensor": [[2.83, 0, 0.05], [0, 5.22, 0], [0.05, 0, 4.23]], "born_charges_e": [{"site": "Mn1", "mean": 3.48, "tensor": [[2.44, 0, 0.28], [0, 5.31, 0], [0.05, 0, 2.68]]}, {"site": "Mn2", "mean": 3.31, "tensor": [[2.5, 0, -0.07], [0, 2.86, 0], [-0.02, 0, 4.59]]}, {"site": "O", "mean": -2.16, "tensor": [[-0.83, 0, 0.09], [0, -3.44, 0], [0.07, 0, -2.2]]}, {"site": "F", "mean": -1.24, "tensor": [[-1.64, 0, -0.19], [0, -0.64, 0], [-0.09, 0, -1.43]]}], "infrared_active_frequencies_cm-1": [183, 198, 238, 284, 329, 419, 474, 552, 643], "permittivity_that_each_adds": [0.2, 1.38, 0.39, 0.75, 0.36, 0.22, 0.35, 0.77, 1.15], "other_optical_frequencies_cm-1": [82, 208, 312, 393, 454, 757], "highest_polar_longitudinal_frequency_cm-1": 839}, "structure": {"cell": {"a": 7.291, "b": 6.154, "c": 2.985, "beta": 92.3}, "sites": [["Mn", "2a", 0, 0, 0], ["Mn", "2d", 0, 0.5, 0.5], ["O", "4g", 0, 0.3028, 0], ["F", "4i", 0.1884, 0, 0.4759]], "relaxed_in": "r²SCAN+U (U = 1.7 eV on Mn)", "starting_structure": "a calculated one from the Materials Project"}, "ground_state": {"method": "r²SCAN+U", "program": "dft", "energy_above_hull_meV_per_atom": 11, "magnetic_order": "antiferromagnetic", "kind_of_order_is_decided_in_this_method": false}, "notes_on_the_results": {"notes": ["Of the 5.57 that the ions add to the mean permittivity, 1.38 comes from the vibration at 198 cm⁻¹ (kinetic energy 73% Mn and 25% F), 1.15 from that at 643 cm⁻¹ (80% O and 20% Mn) and 0.77 from that at 552 cm⁻¹ (74% O and 25% Mn). The lowest vibration that adds 0.1 or more is at 183 cm⁻¹ (77% Mn and 15% F), and adds 0.20. The polar vibrations' mean frequency, weighted by what each adds and taken over inverse squares, is 284 cm⁻¹.", "The lowest optical vibration's kinetic energy is 53% F and 47% O, and the highest one's 98% O.", "The structure's symmetry forbids piezoelectricity.", "For comparison, the crystal was relaxed again and calculated wholly in PBEsol, with a U of 3.9 eV on Mn. Its volume there is 1.1% larger. Its gap on the k-mesh is then 1.22 eV. That gives a mean electronic permittivity of 4.86 and a static one of 10.5, with the lowest vibration at 73 cm⁻¹. That relaxation, and any run in PBEsol with phonons or Berry phases, count in this record's times, but not in its values.", "The remaining notes are on the crystal's structure and ground state.", "The crystal's relaxation began in space group Cmmm with 6 atoms in the primitive cell, and didn't keep that symmetry.", "The magnetic order is undecided, since the lowest states are too close to rank with confidence.", "In rougher runs, whose k-points may differ, another magnetic order lies only 1.2 meV per Mn above the one that is given, and has a gap in r²SCAN+U that is about 0.3 eV wider."]}, "run_times": {"this_property": ["r²SCAN+U finite-difference Γ-point phonons with their ground state (12 atoms, 120 k-points, spin-polarised): 2.0 min on 16 vCPUs (AMD EPYC).", "r²SCAN+U single point with Berry-phase polarisation, 19 runs (12 atoms, 180 k-points, spin-polarised): 10 to 22 s each on 16 vCPUs, summing to 5.3 min.", "HSE06 single point (12 atoms, 36 k-points, spin-polarised): 1.7 min on 16 vCPUs (AMD EPYC).", "HSE06 DFPT permittivity and Born charges with their ground state (12 atoms, 36 k-points, further k-points of its own for the field's response, spin-polarised): 3.7 min on 16 vCPUs (AMD EPYC).", "PBEsol+U single point, 4 runs (12 atoms, spin-polarised): from 6 s (36 k-points, light settings) to 8 s (64 k-points) on 4 vCPUs (AMD EPYC), summing to 27 s.", "PBEsol+U single point (12 atoms, 288 k-points, spin-polarised): 13 s on 16 vCPUs (AMD EPYC).", "PBEsol+U search for the lowest filling of the orbitals, 2 runs (12 atoms, 3×3×3 k-mesh, spin-polarised, light settings): 3 to 5 s each on 4 vCPUs (AMD EPYC).", "PBEsol+U relaxation (12 atoms, 64 k-points, spin-polarised, 6 steps): 10 s on 16 vCPUs (AMD EPYC).", "PBEsol+U single point with band energies, 3 runs (12 atoms, 288 k-points, spin-polarised): from 11 s (bands at 15 k-points) to 16 s (bands at 246 k-points) on 16 vCPUs (AMD EPYC), summing to 42 s.", "PBEsol+U DFPT Γ-point phonons, permittivity and Born charges with their ground state (12 atoms, 120 k-points, further k-points of its own for the field's response, spin-polarised): 59 s on 16 vCPUs (AMD EPYC).", "Together these used 4.0 vCPU-hours."]}}